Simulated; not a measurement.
{"formula": "Ag4Au8Si", "space_group": "Pmm2", "property": "plasma frequency and Fermi velocity", "method": {"name": "r²SCAN", "program": "The DFT code and BoltzTraP2 26.3.1", "known_error": "In our tests on 28 metals, its plasma frequencies missed the measured ones by 13% in the median and were mostly too high, most of all in the magnets Fe and FeSn, at 1.7 and 2.6 times the measured."}, "notes": ["BoltzTraP2 interpolated the bands from 7406 irreducible k-points. The sums over the Fermi surface are at 300 K, without spin–orbit coupling. The plasma frequency is Drude's, unscreened. All electrons are taken to have one mean free path λ, which isn't calculated. Correlations that make electrons heavier are left out."], "structure": {"cell": {"a": 4.086, "b": 4.099, "c": 14.14}, "sites": [["Ag", "1a", 0, 0, 0], ["Ag", "1b", 0, 0.5, 0.4411], ["Ag", "1c", 0.5, 0, 0.1473], ["Ag", "1d", 0.5, 0.5, 0.593], ["Au", "1a", 0, 0, 0.2946], ["Au", "1a", 0, 0, 0.5841], ["Au", "1b", 0, 0.5, 0.1461], ["Au", "1b", 0, 0.5, 0.8465], ["Au", "1c", 0.5, 0, 0.4422], ["Au", "1c", 0.5, 0, 0.8461], ["Au", "1d", 0.5, 0.5, 0.002], ["Au", "1d", 0.5, 0.5, 0.293], ["Si", "1a", 0, 0, 0.7484]], "relaxed_in": "r²SCAN", "starting_structure": "a calculated one from the Alexandria database"}, "values": {"plasma_frequency_eV": 5.48, "rms_fermi_velocity_1e5_m_per_s": 8.8, "resistivity_times_mean_free_path_1e-16_ohm_m2": 15.2, "lowest_plasma_frequency_eV": 4.45, "highest_plasma_frequency_eV": 6.07, "resistivity_times_mean_free_path_along_best_axis_1e-16_ohm_m2": 12.9, "resistivity_times_mean_free_path_along_worst_axis_1e-16_ohm_m2": 21.9}, "ground_state": {"method": "r²SCAN", "program": "dft", "energy_above_hull_meV_per_atom": 51, "magnetic_order": "none"}, "notes_on_the_results": {"notes": ["The plasma frequency is 6.07 eV along b, 5.78 along a and 4.45 along c, with a root mean square of 5.48. On their own k-mesh, these sums have 0.27 states per eV and atom at the Fermi level.", "The resistivity times λ is 12.9 × 10⁻¹⁶ Ω m² along b, 13.6 along a and 21.9 along c, with a harmonic mean of 15.2."]}, "run_times": {"this_property": ["r²SCAN single point with band energies, 27 runs (13 atoms, 196 k-points): from 43 s (bands at 320 k-points) to 1.8 min (bands at 617 k-points) on 16 vCPUs, summing to 33 min.", "BoltzTraP2, band interpolation and Boltzmann transport, 5 runs (13 atoms, 9 bands): from 9 s (75 irreducible k-points) to 51 s (2,725 irreducible k-points) on 4 vCPUs (Intel Xeon), summing to 1.7 min.", "BoltzTraP2, band interpolation and Boltzmann transport (13 atoms, 9 bands, 7,406 irreducible k-points): 4.2 min on 32 vCPUs (AMD EPYC).", "Together these used 11 vCPU-hours."]}}